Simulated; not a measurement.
{"formula": "Ba3IrO6", "space_group": "Fm-3m", "property": "orbital make-up of the electronic states", "method": {"name": "r²SCAN, with Löwdin's projections of the states", "program": "our DFT code", "known_error": "In our tests on 61 crystals, our DFT code and VASP agreed within 0.05 eV on a centre and 1 point on a share nine times in ten, but another choice of orbitals often changes a share by 10 to 60% of itself, and typically moves a centre by 0.1 eV, or by 0.3 for an early metal's d and 0.7 for a metal's p."}, "notes": ["Our DFT code projects the states on free atoms' orbitals, made orthogonal by Löwdin's method, and our own script averages over energy, so counts and shares are approximate.", "A shell's centre is the mean energy of the middle 80% of its filled states, over all its element's atoms, and its marks are the means around their 10% and 90% points. Its count includes its share of the bonds, so a formally empty shell has one too.", "What a shell has below the lowest energy that is counted, as in the 2s bands of N, O and F, is left out, so its count can be short.", "Energies are from the valence-band top, and states are counted down to −12 eV, or −17 for Ba 5p. A shell may have gaps between its marks, so its centre is a mean and needn't be a level. Weight in a distant band can pull a mark far out, and the centre too.", "The shares of the highest filled and the lowest empty state are means over any states that are degenerate with them. Those within 0.3 eV can differ, since a flatter band nearby can outweigh that state.", "The rest of the states lies in shells that aren't named, such as most elements' outer s, or in no orbital, as between the atoms. Most metals' empty p shells aren't projected on, so their neighbours' counts and shares take in part of that weight.", "The empty d shell of Ba is projected on for the shares, and not for the counts.", "The d shell of Ba is wide enough to take in part of the neighbours' states, so its weight in the filled states can be too high.", "These states are calculated without spin–orbit coupling, which would split Ba 5p and Ir 5d.", "The remaining notes are on the crystal's structure and ground state.", "The magnetic orders were compared without spin–orbit coupling, which is strong on Ir, and can change which is lowest.", "r²SCAN can choose the wrong magnetic order, or give one to a crystal that really has none."], "caution": "The crystal's structure or ground state is in some doubt; see the notes after the results.", "structure": {"cell": {"a": 8.804}, "sites": [["Ba", "4a", 0, 0, 0], ["Ba", "8c", 0.25, 0.25, 0.25], ["Ir", "4b", 0.5, 0.5, 0.5], ["O", "24e", 0.282, 0, 0]], "relaxed_in": "r²SCAN", "starting_structure": "a calculated one from the Open Quantum Materials Database"}, "values": {"filled_shells": {"Ba 5p": {"electrons_per_atom": 5.9, "centre_eV": -11.86, "lower_mark_eV": -12.5, "upper_mark_eV": -9.7}, "Ir 5d": {"electrons_per_atom": 5.9, "centre_eV": -4.98, "lower_mark_eV": -6.1, "upper_mark_eV": -0.3}, "O 2p": {"electrons_per_atom": 5.1, "centre_eV": -2.45, "lower_mark_eV": -5.6, "upper_mark_eV": -0.8}}, "shares_within_0.3_eV_of_the_valence_band_top_percent": {"O 2p": 55, "Ir 5d": 36, "Ba 5d": 6, "the rest": 3}, "shares_within_0.3_eV_of_the_conduction_band_bottom_percent": {"Ir 5d": 51, "O 2p": 31, "Ba 5d": 15, "the rest": 3}, "shares_of_the_highest_filled_state_percent": {"O 2p": 58, "Ir 5d": 36, "Ba 5d": 4, "the rest": 2}, "shares_of_the_lowest_empty_state_percent": {"Ir 5d": 52, "O 2p": 25, "Ba 5d": 19, "the rest": 3}}, "ground_state": {"method": "r²SCAN", "program": "our DFT code", "energy_above_hull_meV_per_atom": 47, "magnetic_order": "antiferromagnetic"}, "notes_on_the_results": {"notes": ["The highest energy at which Ba 5p holds most of the states is −10.46 eV, and the next band begins 4.10 eV above that.", "The remaining notes are on the crystal's structure and ground state.", "The crystal lies 47 meV per atom above another structure of this formula, one from OQMD in space group C2/m.", "Without a U, the gap in r²SCAN of a compound with moments on an open d shell can be several times too narrow."]}, "run_times": {"this_property": ["Our DFT code, r²SCAN single point with density of states, 2 runs (20 atoms, 100 k-points, 567-point k-mesh for the density of states, spin-polarised): 31 to 34 s each on 16 vCPUs (AMD EPYC).", "Of these, the runs added for the analysis of the shells (methods run: r²SCAN) used 9.1 vCPU-minutes.", "Of these, the runs added for the analysis of the band edges (methods run: r²SCAN) used 8.3 vCPU-minutes.", "A calculation may also rest on runs that weren't added for it."]}}